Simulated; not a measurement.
{"material": "amorphous SiO₂/largely crystalline HfO₂ with an oxide layer of 50% Ac and 50% Ce, at 3.6×10¹⁴ cations/cm²", "family": "thinner and thicker dipole layers between amorphous silica and largely crystalline hafnia", "design": {"dopant": "Ce", "codopant": "Ac", "share": 50, "cations": 4}, "added_cations_1e14_per_cm2": {"Ac": 1.81, "Ce": 1.81}, "method": "Learned potentials made this structure. NEP89 quenched the two films, and PET-MAD relaxed them, and then, with every mass set to 25 u, melted the middle of the stack at 5000 K, held it at 3200 K for 4.5 ps, cooled it to 1400 K in 9 ps and then to 100 K, and relaxed it. r²SCAN at 500 eV (PAW, Γ point, dipole correction) then relaxed it for up to 12 steps, towards 0.12 eV/Å. Atoms tagged 0 stayed where the potentials put them, and those tagged 2 moved as one body. The undoped stacks' and crystalline oxides' values were calculated beforehand in the DFT code, with the same PAW files. A threshold shift is the vacuum step of a blank, which is the same stack with a layer of HfO₂, less this stack's. The blank's layer has as many cations as this one. What HSE06 adds to the blank is taken from a blank with eight. No cell was tested for whether bonds still join the silica to the hafnia.", "check_against_measurements": "At this dose the method failed its check. With La, Al and Y, mean shifts from the blank were 0.165 V off, where predicting no shift gives 0.166, though the three came out in the measured order. From the stack with no layer, which wasn't the check's zero, they were 0.05 V off. The measured values were interpolated or scaled from other doses, and the other elements and quantities are unchecked at this one. No measured shift was compared for Ac. No measured shift was compared for Ce.", "limits": "There is no silicon channel, gate metal or fixed charge, and the layer was put at the interface by hand. The potentials have no explicit long-range electrostatics. PET-MAD's energies favour large dipoles more than r²SCAN's do, so it probably exaggerates differences between layers. The slab's free faces can set its gap. The melt's height is fixed by an assumed volume for each oxide, which the added thickness mostly repeats.", "note": "This is one small glass. Its step scatters from glass to glass by 0.6 to 1.2 V, depending on the layer, so only the mean of many is a prediction. A state's shares are as the DFT code divides it among the atoms, and another division would give other shares.", "zero_of_the_shifts": "The blank only adds HfO₂ to HfO₂, which should shift nothing, yet its vacuum step lies 0.21 ± 0.05 V from that of the stack with no layer, for an unknown cause. So the zero of these shifts is unsure by about that much, and those from the blank were mostly more negative than the measured ones.", "threshold_shift_of_all_cells_V": {"mean": -0.385, "standard_error": 0.079, "cells": 124, "mean_from_the_stack_with_no_layer": -0.179}, "r2SCAN": {"vacuum_step_hafnia_less_silica_eV": -1.357, "slab_gap_eV": 1.664, "highest_filled_state_shares": {"Si": 0.01, "O": 0.95, "Hf": 0.03, "Ac": 0.01, "Ce": 0.0}, "lowest_empty_state_shares": {"Si": 0.0, "O": 0.03, "Hf": 0.0, "Ac": 0.0, "Ce": 0.96}, "threshold_shift_V": -0.086, "largest_force_left_eV_per_angstrom": 0.106, "dopants": {"Ac": {"effective_coordination_number": 5.74, "oxygen_bond_angstrom": 2.537, "share_of_its_oxygens_on_Si": 0.56, "share_of_its_oxygens_on_Hf": 0.44}, "Ce": {"effective_coordination_number": 3.59, "oxygen_bond_angstrom": 2.117, "share_of_its_oxygens_on_Si": 0.43, "share_of_its_oxygens_on_Hf": 0.43}}, "Si_O_Si_bridges": 44, "oxygens_on_one_Si": 8, "O_O_bonds": 0}, "structure_from_the_learned_potentials": {"cell_angstrom": [10.5, 10.5, 28.0], "elements": "Si O O O O O O Si O Si O O Si O Si Si O O O O O O O Si O Si Si Si O Si O O Si O Si O O O Si Si O O O O O O Si Si O O O O O O Si Si O O O O O Si Si O O O O Si O Si O Si Hf O O Hf O O Hf Hf Hf O O Hf O O Hf O O O O O O Hf Hf O O Hf O O O O O O O O Hf O O Hf O O Hf Hf O O Hf O O O O O O Hf O Hf O O O Hf O O O Hf Hf Hf Hf O O O O O Hf Hf O Ac O Ce Ce O O O Ac O O", "tags": "11101010101011101001100101010110001111101001011000011100110100110100000121111222111222112121221211121112111222122122121122212111121221212121222211111111111", "positions_angstrom": [[7.991, 5.25, 11.756], [1.054, 2.402, 9.557], [8.087, 0.234, 15.462], [4.388, 4.452, 6.08], [3.279, 7.902, 14.734], [7.135, 4.186, 6.013], [0.123, 8.619, 11.75], [8.097, 5.47, 6.389], [10.369, 2.811, 14.105], [2.338, 1.19, 5.824], [6.166, 1.538, 9.801], [5.652, 2.505, 7.458], [5.664, 7.462, 9.646], [7.135, 6.762, 9.658], [8.906, 3.523, 14.182], [0.326, 8.301, 8.45], [2.202, 10.289, 10.965], [5.387, 7.601, 8.058], [7.51, 8.94, 6.991], [4.397, 1.446, 11.753], [3.728, 5.15, 12.561], [2.685, 3.723, 7.792], [7.8, 0.941, 7.582], [0.657, 2.521, 11.13], [9.202, 10.196, 5.436], [4.828, 2.269, 10.41], [0.176, 9.542, 5.767], [3.695, 8.574, 13.295], [9.549, 5.746, 5.688], [2.97, 0.725, 12.039], [8.734, 4.557, 12.961], [5.148, 8.707, 5.796], [6.307, 1.23, 8.229], [0.181, 9.492, 7.381], [1.651, 8.769, 11.084], [6.433, 5.594, 12.154], [9.508, 8.278, 9.44], [4.659, 6.448, 10.414], [7.355, 5.252, 9.083], [5.132, 10.328, 6.052], [8.018, 8.77, 11.779], [1.743, 5.409, 5.852], [5.978, 4.854, 8.294], [0.843, 10.106, 14.614], [0.517, 6.892, 7.659], [3.596, 1.983, 9.409], [4.932, 5.257, 11.53], [0.481, 6.482, 6.085], [0.49, 7.967, 5.3], [2.345, 2.781, 5.367], [3.814, 0.568, 5.507], [5.786, 8.876, 10.466], [1.563, 8.319, 9.531], [9.879, 1.641, 11.391], [2.765, 4.144, 6.222], [6.256, 7.944, 6.727], [7.861, 4.394, 10.354], [5.283, 8.384, 12.944], [8.501, 5.274, 7.964], [5.068, 3.808, 10.756], [6.557, 0.323, 5.389], [7.849, 10.387, 6.32], [6.402, 9.18, 11.968], [9.043, 6.467, 11.448], [1.267, 0.123, 5.195], [1.899, 1.934, 12.229], [5.297, 0.058, 7.678], [2.272, 2.344, 8.538], [1.971, 1.234, 7.408], [5.749, 4.013, 6.904], [7.004, 6.656, 6.109], [9.236, 7.987, 11.021], [9.939, 2.244, 22.37], [4.729, 0.609, 18.598], [7.115, 4.126, 19.145], [0.733, 5.653, 18.574], [9.019, 7.74, 15.56], [3.541, 3.993, 22.796], [2.099, 7.492, 21.275], [4.69, 5.741, 22.363], [3.54, 3.667, 16.964], [0.812, 6.14, 13.888], [4.448, 7.797, 18.278], [9.937, 5.743, 22.378], [5.939, 5.742, 20.778], [5.981, 0.491, 22.744], [0.912, 2.222, 18.635], [1.997, 4.037, 18.985], [8.79, 7.494, 22.805], [6.916, 5.805, 17.126], [8.793, 0.5, 22.805], [1.821, 0.427, 19.219], [8.79, 3.992, 22.8], [4.688, 9.239, 22.368], [0.703, 9.311, 18.703], [0.689, 9.237, 20.793], [2.124, 2.128, 17.036], [8.35, 4.238, 17.466], [3.033, 3.691, 15.033], [0.732, 3.995, 22.743], [6.951, 7.467, 19.163], [1.534, 6.265, 16.793], [1.785, 9.022, 16.971], [3.217, 9.24, 20.981], [9.331, 8.961, 18.154], [8.755, 4.321, 15.574], [3.209, 7.373, 16.728], [8.468, 2.244, 20.981], [0.733, 0.493, 22.743], [7.354, 7.494, 21.271], [7.674, 2.246, 17.412], [3.541, 7.491, 22.795], [9.94, 9.243, 22.38], [5.594, 5.746, 18.639], [8.467, 9.246, 20.994], [3.213, 5.742, 20.98], [8.392, 0.291, 17.362], [0.696, 2.242, 20.787], [6.631, 0.076, 12.691], [4.659, 3.901, 18.79], [0.687, 5.746, 20.791], [3.22, 2.24, 20.986], [5.982, 3.998, 22.743], [5.909, 2.242, 18.604], [3.542, 0.49, 22.799], [5.647, 9.396, 18.744], [3.402, 10.221, 13.254], [3.907, 0.028, 15.79], [10.097, 3.705, 18.3], [7.355, 0.494, 21.277], [1.571, 7.482, 19.143], [8.466, 5.745, 20.99], [5.981, 7.488, 22.739], [8.068, 7.526, 17.321], [7.352, 3.995, 21.271], [2.078, 0.306, 16.026], [4.688, 2.242, 22.376], [7.743, 2.412, 13.966], [5.942, 2.248, 20.793], [9.376, 6.101, 18.042], [0.731, 7.494, 22.753], [5.942, 9.238, 20.786], [2.103, 3.991, 21.27], [2.104, 0.49, 21.272], [2.656, 8.025, 12.133], [5.864, 1.106, 14.758], [6.849, 9.224, 17.147], [1.857, 4.268, 13.406], [0.448, 7.775, 14.874], [7.234, 0.428, 19.155], [4.166, 5.64, 16.994], [5.14, 2.597, 16.666], [9.307, 0.523, 13.315], [0.792, 4.066, 11.556], [10.38, 0.725, 17.633]]}, "structure_after_r2SCAN": {"cell_angstrom": [10.5, 10.5, 28.0], "elements": "Si O O O O O O Si O Si O O Si O Si Si O O O O O O O Si O Si Si Si O Si O O Si O Si O O O Si Si O O O O O O Si Si O O O O O O Si Si O O O O O Si Si O O O O Si O Si O Si Hf O O Hf O O Hf Hf Hf O O Hf O O Hf O O O O O O Hf Hf O O Hf O O O O O O O O Hf O O Hf O O Hf Hf O O Hf O O O O O O Hf O Hf O O O Hf O O O Hf Hf Hf Hf O O O O O Hf Hf O Ac O Ce Ce O O O Ac O O", "tags": "11101010101011101001100101010110001111101001011000011100110100110100000121111222111222112121221211121112111222122122121122212111121221212121222211111111111", "positions_angstrom": [[7.967, 5.295, 11.754], [1.046, 2.4, 9.541], [7.853, 0.39, 15.417], [4.388, 4.452, 6.08], [3.216, 7.973, 14.738], [7.135, 4.186, 6.013], [0.074, 8.67, 11.717], [8.097, 5.47, 6.389], [10.274, 2.851, 14.088], [2.338, 1.19, 5.824], [6.154, 1.532, 9.805], [5.652, 2.505, 7.458], [5.639, 7.452, 9.641], [7.116, 6.763, 9.658], [8.817, 3.575, 14.165], [0.326, 8.301, 8.45], [2.174, 10.305, 10.932], [5.387, 7.601, 8.058], [7.51, 8.94, 6.991], [4.342, 1.491, 11.764], [3.687, 5.129, 12.533], [2.685, 3.723, 7.792], [7.8, 0.941, 7.582], [0.597, 2.525, 11.096], [9.202, 10.196, 5.436], [4.818, 2.274, 10.407], [0.176, 9.542, 5.767], [3.633, 8.595, 13.282], [9.549, 5.746, 5.688], [2.911, 0.75, 12.014], [8.724, 4.679, 12.994], [5.148, 8.707, 5.796], [6.307, 1.23, 8.229], [0.181, 9.492, 7.381], [1.61, 8.79, 11.074], [6.399, 5.61, 12.14], [9.485, 8.296, 9.41], [4.628, 6.435, 10.391], [7.355, 5.254, 9.085], [5.132, 10.328, 6.052], [7.959, 8.788, 11.743], [1.743, 5.409, 5.852], [5.978, 4.854, 8.294], [0.636, 10.094, 14.569], [0.517, 6.892, 7.659], [3.594, 1.977, 9.404], [4.9, 5.257, 11.517], [0.481, 6.482, 6.085], [0.49, 7.967, 5.3], [2.345, 2.781, 5.367], [3.814, 0.568, 5.507], [5.73, 8.874, 10.445], [1.551, 8.314, 9.53], [9.802, 1.672, 11.328], [2.765, 4.144, 6.222], [6.256, 7.944, 6.727], [7.86, 4.412, 10.367], [5.214, 8.372, 12.92], [8.501, 5.274, 7.964], [5.071, 3.81, 10.745], [6.557, 0.323, 5.389], [7.849, 10.387, 6.32], [6.33, 9.175, 11.949], [9.02, 6.508, 11.424], [1.267, 0.123, 5.195], [1.834, 1.951, 12.206], [5.297, 0.058, 7.678], [2.272, 2.344, 8.538], [1.971, 1.234, 7.408], [5.749, 4.013, 6.904], [7.004, 6.656, 6.109], [9.197, 8.025, 10.989], [9.692, 2.361, 22.336], [4.524, 0.712, 18.582], [6.894, 4.252, 19.117], [0.511, 5.757, 18.548], [8.794, 7.822, 15.489], [3.294, 4.11, 22.762], [1.852, 7.608, 21.241], [4.442, 5.858, 22.329], [3.357, 3.761, 16.915], [0.778, 6.265, 13.867], [4.251, 7.909, 18.247], [9.69, 5.86, 22.344], [5.692, 5.859, 20.744], [5.734, 0.608, 22.71], [0.69, 2.348, 18.591], [1.773, 4.151, 18.975], [8.542, 7.611, 22.771], [6.709, 5.906, 17.077], [8.546, 0.617, 22.77], [1.582, 0.55, 19.185], [8.543, 4.109, 22.766], [4.441, 9.356, 22.334], [0.498, 9.421, 18.657], [0.442, 9.353, 20.759], [1.899, 2.283, 17.003], [8.144, 4.351, 17.435], [2.927, 3.746, 14.975], [0.485, 4.112, 22.709], [6.748, 7.574, 19.122], [1.335, 6.369, 16.775], [1.598, 9.13, 16.932], [2.97, 9.357, 20.947], [9.143, 9.068, 18.069], [8.653, 4.352, 15.57], [3.021, 7.48, 16.714], [8.221, 2.361, 20.947], [0.486, 0.61, 22.709], [7.107, 7.61, 21.237], [7.484, 2.362, 17.413], [3.294, 7.608, 22.761], [9.693, 9.36, 22.346], [5.388, 5.847, 18.594], [8.22, 9.362, 20.96], [2.966, 5.859, 20.945], [8.178, 0.413, 17.295], [0.448, 2.359, 20.753], [6.533, 0.081, 12.655], [4.447, 4.001, 18.756], [0.44, 5.863, 20.757], [2.973, 2.357, 20.952], [5.735, 4.115, 22.709], [5.704, 2.346, 18.567], [3.294, 0.606, 22.765], [5.457, 9.512, 18.704], [3.355, 10.238, 13.218], [3.611, 0.25, 15.726], [9.877, 3.839, 18.308], [7.108, 0.611, 21.242], [1.355, 7.596, 19.114], [8.219, 5.861, 20.956], [5.734, 7.605, 22.705], [7.853, 7.638, 17.265], [7.105, 4.112, 21.237], [1.791, 0.444, 15.99], [4.441, 2.358, 22.341], [7.619, 2.528, 13.862], [5.695, 2.365, 20.759], [9.173, 6.224, 17.976], [0.484, 7.611, 22.719], [5.695, 9.354, 20.752], [1.856, 4.108, 21.236], [1.857, 0.607, 21.238], [2.605, 8.038, 12.12], [5.614, 1.318, 14.615], [6.653, 9.339, 17.107], [1.734, 4.343, 13.347], [0.248, 7.84, 14.881], [7.025, 0.528, 19.126], [3.961, 5.74, 16.968], [4.964, 2.694, 16.643], [9.076, 0.565, 13.236], [0.715, 4.08, 11.501], [10.191, 0.837, 17.551]]}, "run_times": ["melt and quench of 2 cells with the learned potential PET-MAD, 64 runs (155 atoms): 1,849 to 4,348 s each on 4 vCPUs (AMD EPYC, Intel Xeon).", "r²SCAN relaxation, 128 runs (155 atoms): 403 to 8,822 s each on 16 vCPUs (AMD EPYC, Intel Xeon).", "HSE06 single point, 4 runs (155 atoms): 722 to 1,228 s each on 16 vCPUs (AMD EPYC, Intel Xeon)."]}